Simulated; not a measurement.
{"formula": "TiFe3", "space_group": "Cmcm", "property": "magnetocrystalline anisotropy and orbital moments", "method": {"name": "r²SCAN with spin–orbit coupling, in the projected form, by second variation, summed by tetrahedra, without the spins' canting", "program": "dft", "known_error": "On 20 ferromagnetic metals in our tests, given their measured structures and orders, it had the measured easy direction for 16 and the anisotropy constant within a factor of two for 10, but another order can reverse its sign. r²SCAN has no unique form for spins that can tilt. On 60 random magnets with small cells, in the DFT code but with smearing, older PAW data and coarser k-meshes, the spin–orbit part in its multicollinear form, which we trust less, differed from the projected form's by a median of 21%, and had the other sign for 6."}, "notes": ["The anisotropy field is 2K/M, the magnetic hardness is √(K/μ₀M²), and the bound on the energy product is for a coercivity as large as that field.", "The anisotropy is for 0 K, and includes the dipolar energy. We haven't tested the orbital moments against measurements.", "An element's sites are numbered as they come in the structure.", "The remaining notes are on the crystal's structure and ground state.", "r²SCAN puts the magnetic metals Cr, Fe and Co too low in energy beside many of their compounds, so one that has been made can seem unstable, most of all where that element is among its competing phases.", "r²SCAN can give a metal moments that are too large, or that the real one lacks, and can choose the wrong order."], "caution": "The crystal's structure or ground state is in some doubt; see the notes after the results.", "structure": {"cell": {"a": 5.72, "b": 8.315, "c": 4.204}, "sites": [["Ti", "4c", 0, 0.1316, 0.25], ["Fe", "4c", 0, 0.6261, 0.25], ["Fe", "8g", 0.2445, 0.3795, 0.25]], "relaxed_in": "r²SCAN", "starting_structure": "a calculated one from the Alexandria database"}, "values": {"anisotropy_constant_MJ_per_m3": 0.31, "anisotropy_energy_meV_per_magnetic_atom": 0.033, "easy_axis": "c", "hard_axis": "b", "direction_is_clear_of_the_k_point_error": true, "anisotropy_field_T": 0.62, "magnetic_hardness_parameter": 0.49, "bound_on_the_energy_product_kJ_per_m3": 324, "spin_magnetisation_T": 1.28, "orbital_moments_μB": {"spins along c": {"Ti": -0.019, "Fe1": 0.052, "Fe2": 0.049}, "spins along a": {"Ti": -0.019, "Fe1": 0.05, "Fe2": 0.048}}}, "ground_state": {"method": "r²SCAN", "program": "dft", "energy_above_hull_meV_per_atom": 52, "magnetic_order": "ferrimagnetic"}, "notes_on_the_results": {"notes": ["Spin–orbit coupling is added to the collinear state by second variation. In r²SCAN the spin moments within atomic spheres are Ti −0.99, Fe1 2.73, Fe2 2.32 μB. The magnetic atoms are taken to be those of Fe1 and Fe2.", "The easiest direction is c. Spins along a cost 0.0325 meV per magnetic atom more, and along b, the hardest, 0.0458. The barrier between the first two is K = 0.313 MJ/m³, to within about 0.015 from the k-points and how they are summed.", "In meV per magnetic atom, the energy along a less that along c is made of +0.0119 from spin–orbit coupling in second variation with smearing, +0.0032 from removing the smearing and +0.0174 from the dipolar fields between the atoms (without a sample's shape). Half the change in each element's spin–orbit energy is Ti −0.0012, Fe +0.0123. That splits what two elements cause together equally between them, and would add up to the first part if second order were exact.", "Orbital moments are means over a site's atoms, projected on orthogonalised (Löwdin) atomic orbitals, in second variation, and positive where parallel to the atom's spin.", "The dipolar part is summed over the spin density of the run without spin–orbit coupling. It leaves out each atom's field on itself, taking an atom to be all the points that lie nearest to it. With touching spheres as the atoms, it would be +0.0175 meV per magnetic atom, in place of +0.0174.", "In its projected form, r²SCAN sees the spin density only along the direction that is being tested, so a tilt of the spins away from that direction has no exchange field. Symmetry lets the spins cant when they lie along some of these directions. The projected form leaves out the energy of that canting, which can exceed the whole anisotropy, and reverse its sign.", "The finest k-mesh has 4,096 points. The directions' energies are summed on it by tetrahedra, which have no smearing but converge more slowly with the k-mesh. The density, the spin and orbital moments and the elements' shares have a Gaussian smearing of 0.1 eV. The PAW data and the cutoff, of 561 eV, are the defaults of the DFT code.", "The remaining notes are on the crystal's structure and ground state.", "Another structure of this formula, one from OQMD in space group Fm-3m, lies 5 meV per atom below the crystal."]}, "run_times": {"this_property": ["r²SCAN single point (8 atoms, 512 k-points, spin-polarised): 26 s on 4 vCPUs (Intel Xeon).", "NumPy and SciPy, dipolar sum over the spin density: 3 s on 4 vCPUs (Intel Xeon).", "r²SCAN single point with force-theorem magnetic anisotropy, continued from the converged state (8 atoms, 512 k-points, 4,096-point k-mesh for the non-self-consistent bands, spin-polarised): 4.1 min on 4 vCPUs (Intel Xeon).", "Together these used 18 vCPU-minutes."]}}